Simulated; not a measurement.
{"property": "core-level binding energies and their shifts (XPS)", "surface": "amorphous HfO₂ with 6.7 OH per nm²", "species": "MeCHO (acetaldehyde), adsorbed whole. Its O is bonded to 2 Hf of the surface; 1 of its C is bonded to 1 O of the surface. Within the slab 1 Hf–O bond opened.", "structure_from": "r²SCAN+rVV10 in our DFT code relaxed it, after a search with a learned potential. It's the lowest structure found in which the adsorbate stays whole, and its reactions, which may lead lower, weren't searched for. In that functional it lies at -1.23 eV from the clean slab and the free adsorbate.", "series": ["Core levels after adsorption of aldehydes and ketones on amorphous HfO₂ with 6.7 OH per nm², changing the groups on the carbonyl", "Core levels after adsorption of MeCHO on hydroxylated amorphous oxides, changing the oxide"], "slab": "The slab was cut from a glass that the learned potential PET-MAD-S 1.6 quenched from the melt, and that r²SCAN+rVV10 relaxed to zero stress. Its lower part is held, and carries three split water molecules. That potential placed the water, and annealed the slab, and r²SCAN+rVV10 then chose among several forms. Here its cell has 64 O, 28 Hf, 18 H and 2 C in all, on 1.19 nm², which makes 0.84 of the added species per nm². This is one patch of 1.2 nm² of one glass, whose sites differ from each other and from other patches'.", "definition": "A binding energy is the energy that takes one electron out of that atom's core shell, with the other electrons relaxed and the nuclei held, as in the main line of an X-ray photoelectron spectrum (XPS). It counts from the clean face's vacuum level, with the substrate's own lines held where they are on the clean face, as spectra are aligned in practice. A measured spectrum counts from the sample's Fermi level, and so lies several eV lower, so it's the distances between the lines here, the substrate's included, that compare with one. A shift is this line less the other, so that a positive one is a higher binding energy. Its initial-state part is the change in the depth of the shell's Kohn–Sham level without a hole, and its final-state part is the rest, which is negative where the hole is better screened. Satellites, multiplets and vibrations are left out.", "method": "Plane-wave PAW DFT in VASP 6.6.1, in r²SCAN, HSE06 and PBEsol, all on that one structure, with a cutoff of 450 eV, real-space projectors, Gaussian smearing of 0.05 eV, the Γ point, and the Coulomb kernel cut off across the vacuum. The PAW files are O, Hf_sv_GW, H and C. Each energy is the difference of two self-consistent total energies, with and without the hole (ΔSCF). The hole is spherical and has no spin, and the rest of the core is frozen. The runs have no spin. The electron leaves the slab. Our own classical correction turns the thin slab, with a hole in every cell, into a thick solid with one hole. It treats the hole as a charge in a layered dielectric (after Komsa and Pasquarello, Phys. Rev. Lett. 110, 095505, 2013), whose permittivity is the slab's own answer to a field in r²SCAN. With a hole the bands' fillings are held, with few or no empty bands, so VASP's warnings of too few bands and of their order are expected. The energy is minimised until a step gains under 3 meV, or for at most 16 steps (twice, if those still gain over 30), in PBEsol from the ground state's orbitals, and then in each other functional from the last one's. That aims at the state which grows out of the ground state, though where the hole pulls an empty level down, electrons can drift into it. Charges are Bader's, from critic2, and count the hole's own. They're only a rough guide to a shift, since a hole makes its atom's basin swell, and the border between two atoms of one element moves easily. So a species' gain of Bader electrons overstates what the hole draws from the slab, most of all where its atom is bonded to the surface. A bond here is a distance within about 0.4 Å of the sum of two covalent radii.", "scale": "The calculation gives only differences, so each functional is made to match one measured line of each element, which no shift depends on: O 1s at 539.9 eV in H2O gas (as given by Ozaki et al., 2016); C 1s at 290.84 eV in CH4 gas (as given by Wang and Chong, 2025); Hf 4f7/2 at 14.2 eV from the Fermi level in hafnium (as given by the X-Ray Data Booklet), with HSE06 made to match r²SCAN on HfCl4 gas instead. ", "known_errors": "Our lab check was on OH, water and small molecules on oxides, half of them on TiO₂. r²SCAN missed 14 measured shifts between two lines of one element in one sample by 0.30 eV on average, or 11% of their mean size (HSE06 by 0.31 eV and PBEsol by 0.29 eV), and by 1.1 at most, and had the right sign in 14 of the 14 of 0.2 eV or more. It missed 4 distances between lines of unlike elements by 0.34 eV on average, or 0.16% (HSE06 by 0.26 eV and PBEsol by 0.53 eV), and by 0.5 at most. That met our own marks. It had no case like this one, with such a species on this sort of substrate, so these values' errors may be larger. A transition metal's own line in a compound is less sure: r²SCAN missed 6 measured shifts of Ti, Cr, Fe and Co between gases by 0.45 eV on average, or 18% (HSE06 by 0.30 eV). The scale of Hf is set in a metallic crystal, and carries over to other materials less well. On such scales r²SCAN's binding energies of gases were off from measurements by -0.1 to +0.1 eV for Sn, -1.2 to -0.3 eV for Ti, -1.1 to -0.3 eV for Cr, +0.3 to +0.4 eV for Fe and +0.2 to +0.9 eV for Co (at most 0.3%), and no other element was tested. A distance between such a line and another element's has that error too, and shifts between like compounds should be surer. On the molecules by which we chose the PAW files, r²SCAN's shifts differed on average from those of all-electron PySCF, whose whole core relaxes, by 0.03 eV for O (2%; 8 molecules; 0.05 eV in the final-state part alone), 0.05 eV for C (1%; 10 molecules; 0.03 eV in the final-state part alone) and 0.04 eV for Hf (2%; 3 molecules; 0.25 eV in the final-state part alone). In tests on a few insulators and semiconductors, a line moved by 0.03 eV on average and 0.16 at most with the holes twice as far apart, at the same coverage (21 holes, in PBEsol); by 0.03 eV on average and 0.10 at most with a thicker slab (9 holes, in PBEsol); by 0.01 eV on average and 0.08 at most with a finer k-mesh (15 holes, in PBEsol); by 0.03 eV on average and 0.13 at most with a cutoff of 600 eV and exact projectors (9 holes, in r²SCAN). Between our thin slabs of one compound, the distance of the substrate's own lines from each other varies by up to about 0.4 eV (0.7 in SrTiO₃). No shift of a surface species from a free molecule was checked against measurements, and such a one also has the error of the face's vacuum level. The lines are for this coverage, and include the field of the species in the other cells. In three PBEsol tests outside metals, a quarter of the coverage moved a line by 0.14 to 0.37 eV, or 14 to 27% of the species' change to the vacuum level. A line also depends on its structure: bonds 0.02 Å shorter moved one molecule's Hf 4f by 0.22 eV.", "substrate": {"about": "Its own lines are of a hole on one atom near the clean slab's middle, which is only 6 Å under its outermost atoms, moved by their initial-state shifts to the mean of that element's atoms there.", "binding_energy_eV": {"Hf 4f7/2": {"r²SCAN": 20.53, "HSE06": 20.5, "PBEsol": 20.19}, "O 1s": {"r²SCAN": 534.35, "HSE06": 534.35, "PBEsol": 534.51}}, "standard_deviation_of_those_atoms'_levels_in_r²SCAN_eV": {"Hf": 0.2, "O": 0.3}, "electronic_permittivity_in_the_slab's_middle_in_r²SCAN": 4.4, "change_of_the_vacuum_level_from_the_clean_face's_in_r²SCAN_eV": 0.2}, "lines": [{"line": "O 1s", "atom": "O1", "which_is": "O in MeCHO, bonded to C, and to 2 Hf of the surface", "atoms_like_it_with_itself": 1, "bond_lengths_ang": {"C": [1.39], "surface Hf": [2.14, 2.27]}, "height_over_the_clean_face's_outermost_heavy_atom_ang": -1.9, "binding_energy_eV": {"r²SCAN": 535.92, "HSE06": 535.93, "PBEsol": 536.02}, "shifts": [{"from": "the substrate's own line", "eV": {"r²SCAN": 1.57, "HSE06": 1.58, "PBEsol": 1.51}, "initial-state_part_in_r²SCAN_eV": 0.85, "final-state_part_in_r²SCAN_eV": 0.72}, {"from": "free MeCHO's O bonded to C", "eV": {"r²SCAN": -2.53, "HSE06": -2.53, "PBEsol": -2.54}, "initial-state_part_in_r²SCAN_eV": -0.35, "final-state_part_in_r²SCAN_eV": -2.18}], "in_r²SCAN": {"bader_charge_without_and_with_the_hole_e": [-1.26, -0.74], "species'_gain_of_bader_electrons_with_the_hole": 0.33, "correction_for_the_hole's_images_already_included_eV": 2.59}}, {"line": "C 1s", "atom": "C2", "which_is": "C in MeCHO, bonded to H, O and C, and to O of the surface", "atoms_like_it_with_itself": 1, "bond_lengths_ang": {"H": [1.1], "O": [1.39], "C": [1.5], "surface O": [1.45]}, "height_over_the_clean_face's_outermost_heavy_atom_ang": -0.7, "binding_energy_eV": {"r²SCAN": 292.4, "HSE06": 292.5, "PBEsol": 292.32}, "shifts": [{"from": "free MeCHO's C bonded to H, O and C", "eV": {"r²SCAN": -1.67, "HSE06": -1.66, "PBEsol": -1.7}, "initial-state_part_in_r²SCAN_eV": 0.25, "final-state_part_in_r²SCAN_eV": -1.92}], "in_r²SCAN": {"bader_charge_without_and_with_the_hole_e": [0.99, -0.09], "species'_gain_of_bader_electrons_with_the_hole": 0.63, "correction_for_the_hole's_images_already_included_eV": 2.73}}, {"line": "C 1s", "atom": "C3", "which_is": "C in MeCHO, bonded to 3 H and C", "atoms_like_it_with_itself": 1, "bond_lengths_ang": {"H": [1.09, 1.09, 1.09], "C": [1.5]}, "height_over_the_clean_face's_outermost_heavy_atom_ang": 0.4, "binding_energy_eV": {"r²SCAN": 289.58, "HSE06": 289.61, "PBEsol": 289.55}, "shifts": [{"from": "free MeCHO's C bonded to 3 H and C", "eV": {"r²SCAN": -1.9, "HSE06": -1.89, "PBEsol": -1.93}, "initial-state_part_in_r²SCAN_eV": -0.67, "final-state_part_in_r²SCAN_eV": -1.23}], "in_r²SCAN": {"bader_charge_without_and_with_the_hole_e": [0.04, -1.13], "species'_gain_of_bader_electrons_with_the_hole": 0.18, "correction_for_the_hole's_images_already_included_eV": 2.94}}, {"line": "Hf 4f7/2", "atom": "Hf4", "which_is": "surface Hf bonded to 6 O, and to O of the species", "atoms_like_it_with_itself": 2, "bond_lengths_ang": {"O": [2.02, 2.04, 2.04, 2.19, 2.25, 2.35], "species O": [2.27]}, "height_over_the_clean_face's_outermost_heavy_atom_ang": -2.3, "binding_energy_eV": {"r²SCAN": 20.95, "HSE06": 20.96, "PBEsol": 20.57}, "shifts": [{"from": "the substrate's own line", "eV": {"r²SCAN": 0.43, "HSE06": 0.46, "PBEsol": 0.38}, "initial-state_part_in_r²SCAN_eV": 0.23, "final-state_part_in_r²SCAN_eV": 0.2}], "in_r²SCAN": {"bader_charge_without_and_with_the_hole_e": [2.67, 2.82], "range_of_the_like_atoms'_initial-state_shifts_from_this_one_eV": [0.0, 0.2], "correction_for_the_hole's_images_already_included_eV": 2.47}}, {"line": "O 1s", "atom": "O5", "which_is": "surface O bonded to H and Hf, and to C of the species", "atoms_like_it_with_itself": 1, "bond_lengths_ang": {"H": [0.99], "Hf": [2.35], "species C": [1.45]}, "hydrogen_bonds": ["donated to O, 1.73 Å from the H"], "height_over_the_clean_face's_outermost_heavy_atom_ang": -0.4, "binding_energy_eV": {"r²SCAN": 537.5, "HSE06": 537.53, "PBEsol": 537.49}, "shifts": [{"from": "the substrate's own line", "eV": {"r²SCAN": 3.15, "HSE06": 3.18, "PBEsol": 2.98}, "initial-state_part_in_r²SCAN_eV": 1.83, "final-state_part_in_r²SCAN_eV": 1.32}], "in_r²SCAN": {"bader_charge_without_and_with_the_hole_e": [-1.23, -0.74], "correction_for_the_hole's_images_already_included_eV": 2.73}}], "agreement_of_the_functionals": {"shifts_whose_sign_they_agree_on": 6, "shifts_whose_sign_they_disagree_on": 0, "their_mean_span": "0.07 eV, or 4% of the shifts' mean size"}, "clean_face's_top_atoms'_binding_energies_in_r²SCAN_eV": ["O bonded to H and 2 Hf, 2.6 Å deep: 535.39", "O bonded to H and 2 Hf, 1.3 Å deep: 536.52", "Hf bonded to 6 O, 3.3 Å deep: 20.79", "O bonded to H and Hf, 1.5 Å deep: 535.20", "Hf bonded to 7 O, 3.3 Å deep: 20.74", "O bonded to 3 Hf, 3.4 Å deep: 534.43", "O bonded to 4 Hf, 3.5 Å deep: 533.94", "O bonded to 4 Hf, 3.2 Å deep: 534.44"], "structure": {"about": "In Å, with z along the outward normal. The atoms with lines are numbered, and the rest of the species and the slab's nearest atoms follow.", "cell_ang": [[11.045, 0.0, 0.0], [-0.301, 10.819, 0.0], [0.0, 0.0, 24.0]], "atoms": ["O1 0.00 0.00 0.00", "C2 -0.63 0.46 1.15", "C3 -0.56 -0.53 2.27", "Hf4 1.49 1.65 -0.46", "O5 0.15 1.64 1.47", "H -1.14 -1.41 1.99", "H -0.98 -0.12 3.19", "H 0.48 -0.81 2.45", "H -1.66 0.78 0.93", "H -0.40 2.46 1.40", "O 0.43 3.17 -1.26", "O 1.00 0.57 -2.11", "O 3.14 2.20 -1.50", "Hf -0.86 -0.40 -1.92", "O 2.02 3.37 0.79", "O 3.11 0.19 0.08", "H -0.21 7.27 1.31", "O -1.86 1.56 -1.53", "O -1.02 3.92 0.69", "H 2.95 3.61 0.74", "O -2.16 -1.88 -0.79", "H 3.04 -0.74 0.37", "O -0.45 6.83 0.50", "Hf 4.47 0.47 -1.49", "O -0.11 -2.37 -2.40", "H -1.66 4.48 1.14", "Hf 0.81 5.05 0.12"]}, "run_times": ["the ground state of a slab in VASP, in PBEsol and then r²SCAN and then HSE06, with its answer to a field (112 atoms): 1,628 s on 16 vCPUs (AMD EPYC).", "a core hole of a slab in VASP, in PBEsol and then r²SCAN and then HSE06, 5 runs (112 atoms): 1,154 to 1,613 s each on 16 vCPUs (AMD EPYC, Intel Xeon)."]}